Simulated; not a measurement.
{"formula": "K4SrCl6", "space_group": "R-3c", "property": "band gap", "method": {"name": "HSE06, without phonons or spin–orbit coupling, but for the values that name the coupling", "program": "dft"}, "notes": ["HSE06's band edges were sought on its k-mesh, at points where the ground state's bands lie at or near their edges, and where its own levels pointed to a narrower gap. So a place that symmetry doesn't fix is usually taken from those bands, and is only rough.", "Coordinates of k are in the reciprocal axes of the conventional cell."], "values": {"band_gap_eV": 6.45, "gap_type": "indirect", "valence_top_at": "near k = (0.04, 0.47, 0.36)", "conduction_bottom_at": "Γ", "least_direct_gap_eV": 6.49, "least_direct_gap_at": "Γ", "band_gap_with_spin_orbit_eV": 6.45}, "structure": {"cell": {"a": 12.314, "c": 15.117}, "sites": [["K", "6a", 0, 0, 0.25], ["K", "18e", 0.3747, 0, 0.25], ["Sr", "6b", 0, 0, 0], ["Cl", "36f", 0.0315, 0.1995, 0.3903]], "relaxed_in": "r²SCAN+rVV10", "starting_structure": "a calculated one from the Alexandria database"}, "ground_state": {"method": "r²SCAN+rVV10", "program": "dft", "energy_above_hull_meV_per_atom": 45, "band_gap_eV": 5.7, "magnetic_order": "none"}, "notes_on_the_results": {"notes": ["Spin–orbit coupling doesn't change the gap in r²SCAN on this structure, and so is taken not to change HSE06's."], "on_the_method": {"known_error": "In our tests on 19 halides to which it gave over 6 eV, HSE06 was 2 eV narrower than the measured gap on average."}}, "run_times": {"this_property": ["HSE06 single point with band energies (22 atoms, 3×3×3 k-mesh, bands at 4 k-points): 41 s on 32 vCPUs (Intel Xeon).", "r²SCAN single point, 2 runs (22 atoms): 16 s (3×3×3 k-mesh) and 31 s (54 k-points) on 4 vCPUs (Intel Xeon).", "r²SCAN single point with band energies, 3 runs (22 atoms, 3×3×3 k-mesh): from 8 s (bands at 28 k-points) to 19 s (bands at 19 k-points) on 16 vCPUs, summing to 39 s.", "r²SCAN+SOC single point with band energies (22 atoms, 3×3×3 k-mesh, with a search for the band edges over many further k-points): 30 s on 16 vCPUs (Intel Xeon).", "Together these used 43 vCPU-minutes.", "Of these, the runs added for a study of the band edges with spin–orbit coupling (methods run: r²SCAN, r²SCAN+SOC) used 22 vCPU-minutes.", "A calculation may also rest on runs that weren't added for it."]}}